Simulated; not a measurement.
{"formula": "MgNi3B", "space_group": "Pm-3m", "property": "magnetic moments under pressure", "method": {"name": "r²SCAN, from cells of slightly less and more volume with the shape and atoms relaxed, at 0 K", "program": "dft", "known_error": "In our tests of r²SCAN on three strongly magnetic metals, the net moment's fall with pressure was within 12% of the measured one in two of them, but three times too small in YFe₂, and in 29 crystals whose d ln m/d ln V was 1 or more, another meta-GGA found no magnetic order in half, and typically differed by a factor of two in the rest."}, "caution": "The crystal's structure or ground state is in some doubt; see the notes after the results.", "structure": {"cell": {"a": 3.826}, "sites": [["Mg", "1a", 0, 0, 0], ["Ni", "3c", 0, 0.5, 0.5], ["B", "1b", 0.5, 0.5, 0.5]], "relaxed_in": "r²SCAN", "starting_structure": "a calculated one from the Materials Project"}, "values": {"log_moment_slope_with_log_volume": 3.0, "hydrostatic_bulk_modulus_GPa": 164}, "ground_state": {"method": "r²SCAN", "program": "dft", "energy_above_hull_meV_per_atom": 74, "magnetic_order": "ferromagnetic", "kind_of_order_is_decided_in_this_method": false}, "notes_on_the_results": {"notes": ["With 2% less and more volume (steps of 0.02 in ln V), and the shape and atoms relaxed, in the same magnetic order, the pressure changes by +3.42 and −3.14 GPa, which is a bulk modulus of 164 GPa.", "The integral of the spin density's size, which is 0.11 μB per atom, changes by −6.25% when squeezed and by +5.76% when stretched, so d ln m/d ln V is 3.00. The net moment changes by −0.032 and +0.029 μB per formula unit.", "The remaining notes are on the crystal's structure and ground state.", "The magnetic order is undecided, since the lowest states are too close to rank with confidence. DFT often gives a metal weak moments that the real one lacks, so this one's may not be real."]}, "run_times": {"this_property": ["r²SCAN relaxation in a fixed cell, 3 runs (5 atoms, 1,458 k-points, spin-polarised, 1 step): 11 s each on 4 vCPUs (Intel Xeon), summing to 33 s."]}}